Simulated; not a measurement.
{"material": "amorphous B₄₄N₃₀H₁₈C₈ at 1.921 g/cm³", "family": "covalent amorphous films", "design": {"base": "B", "second": "H", "second_percent": 18, "third": "N", "third_percent": 30, "fourth": "C", "fourth_percent": 8, "packing": 64}, "nominal_atomic_percent": {"B": 44.0, "C": 8.0, "H": 18.0, "N": 30.0}, "method": "One cell of this glass, which learned potentials quenched from the melt and DFT then relaxed. One cell's values scatter about the glass's. Springs hindered gas molecules from forming while it was hot, and where there is Si they also hinder any O from bonding to C or H. The density is an input. So fast a quench leaves far more dangling bonds than a real film has, and the composition may really crystallise or unmix. VASP then calculated the cells in r²SCAN+rVV10 at one k-point, without spin. A cell counts as relaxed if no force is over 0.15 eV/Å. A learned potential proposes how the ions follow a strain or a field, and directions in which it slides are pinned. That can leave one cell's modulus a fifth too high. The moduli are Voigt's averages, an upper bound. Neighbours are counted within 0.4 Å of the sum of their covalent radii but not across four-membered rings, and their means are over the atoms other than hydrogen. The mean bond length averages each kind of bond's median, and leaves out bonds to hydrogen. The formation energy is from the elements' crystals and molecules, whose runs had their own cutoff and k-meshes, with no correction. The electrons' responses are plain r²SCAN's. The spectrum is of independent electrons on a finer mesh, with the empty bands raised by HSE06's shift. The index is at 633 nm, from ε∞ in a finite field, with that spectrum's dispersion. A defect's absorption can pull a cell's index below √ε∞.", "check_against_measurements": {"summary": "Against measurements on deposited films, at their measured densities, this method's mean error, and its root-mean-square error in a change, were: Young's modulus 15% high and 31% (9 cases, and 4 with no value); index 31% high and 76% (10 cases, and 7 with no value); dielectric constant κ 4% low and 23% (13 cases, and 1 with no value). Over amorphous materials of all sorts, they were 1% high and 2% for 50 bond lengths, and 1% high and 13% for 53 coordination numbers. The index did no better than predicting no change. No formation energy or thermal conductivity was compared.", "properties": {"Young's modulus": {"bar": "missed, with an error in a change of 31%, against a bar of 22% and 143% for predicting no change", "least_change_taken_as_resolved": "37%"}, "dielectric constant κ": {"bar": "missed, with an error in a change of 23%, against a bar of 15% and 40% for predicting no change", "least_change_taken_as_resolved": "27%"}, "mean bond length": {"bar": "missed, with an error in a change of 2.7% among films, against a bar of 2% and 22% for predicting no change", "least_change_taken_as_resolved": "4%"}, "mean coordination number": {"bar": "missed, with an error in a change of 13% (15% among films), against a bar of 10% and 69% for predicting no change", "least_change_taken_as_resolved": "17%"}}, "failed": {"refractive index": "an error in a change of 76%, against a bar of 3.5% and 18% for predicting no change"}}, "atoms_in_the_cell": {"B": 50, "C": 9, "H": 21, "N": 35}, "density_g_per_cm3": 1.921, "youngs_modulus_gpa": 133.108, "mean_coordination": 3.245, "mean_bond_length_angstrom": 1.495, "formation_energy_ev_per_atom": -0.565, "pressure_gpa": 3.958, "static_dielectric_constant": 5.428, "refractive_index": 2.016, "bulk_modulus_gpa": 96.237, "shear_modulus_gpa": 52.426, "electronic_dielectric_constant": 3.841, "hse06_gap_between_levels_at_gamma_ev": 2.744, "failures": [], "structure_from_the_learned_potential": {"cubic_cell_side_angstrom": 10.009, "positions_angstrom": {"B": [[2.657, 0.643, 7.156], [1.016, 0.641, 0.624], [5.383, 8.546, 9.814], [8.881, 5.357, 2.621], [1.915, 1.274, 2.821], [8.81, 7.602, 3.06], [8.183, 4.07, 0.544], [1.528, 7.243, 9.931], [9.485, 8.465, 1.087], [0.762, 9.202, 2.864], [3.567, 0.281, 0.132], [7.637, 0.366, 7.648], [5.156, 6.777, 5.263], [4.433, 1.221, 2.397], [2.86, 3.13, 1.342], [7.007, 2.005, 1.657], [1.19, 2.795, 0.251], [6.436, 2.319, 8.462], [5.58, 3.163, 1.078], [9.637, 4.032, 4.64], [7.736, 9.729, 2.557], [9.981, 2.802, 6.611], [0.051, 1.611, 4.298], [9.444, 6.115, 0.18], [3.928, 2.657, 8.203], [6.085, 4.477, 5.204], [5.572, 9.042, 3.027], [4.127, 3.71, 0.372], [6.299, 8.61, 6.513], [0.477, 3.349, 2.54], [5.118, 0.566, 7.394], [9.374, 4.929, 6.028], [8.902, 6.539, 7.853], [8.753, 8.704, 6.145], [3.219, 7.834, 4.244], [3.891, 8.713, 6.255], [9.9, 4.368, 8.535], [2.567, 1.375, 0.824], [0.145, 0.454, 7.255], [3.145, 9.204, 3.286], [4.967, 6.579, 2.754], [6.765, 7.883, 1.367], [2.469, 4.818, 9.139], [0.043, 8.506, 5.102], [3.04, 5.475, 4.292], [1.475, 8.881, 5.837], [8.971, 2.071, 9.028], [9.622, 1.193, 1.687], [1.455, 2.521, 8.138], [7.513, 6.594, 5.852]], "C": [[6.799, 9.606, 3.747], [7.042, 3.336, 5.693], [10.004, 1.69, 0.206], [8.157, 1.127, 2.182], [4.109, 6.599, 4.091], [3.872, 4.11, 8.873], [3.113, 1.993, 2.347], [4.888, 3.758, 4.459], [2.499, 5.113, 5.704]], "H": [[7.651, 3.038, 4.836], [9.732, 0.526, 4.635], [6.437, 3.476, 8.718], [4.674, 4.763, 8.536], [8.125, 1.636, 3.169], [1.619, 5.743, 5.878], [5.315, 2.923, 3.903], [1.369, 4.732, 1.209], [5.038, 5.6, 2.059], [2.47, 5.07, 3.329], [2.032, 8.319, 9.746], [4.234, 3.276, 5.19], [6.475, 2.439, 5.936], [4.266, 4.239, 3.702], [2.167, 4.083, 5.784], [8.469, 7.577, 8.205], [7.951, 3.821, 8.589], [3.176, 5.326, 6.53], [7.708, 3.553, 6.513], [7.139, 8.812, 4.401], [6.658, 0.528, 4.289]], "N": [[9.592, 4.205, 3.223], [7.079, 3.362, 1.129], [9.887, 4.101, 7.075], [9.564, 5.761, 8.805], [2.106, 6.035, 9.641], [8.426, 6.363, 3.429], [6.352, 9.865, 7.2], [1.385, 3.744, 1.479], [8.153, 8.428, 1.855], [4.327, 9.336, 9.728], [0.013, 2.692, 5.173], [7.491, 8.02, 6.069], [3.896, 10.002, 6.893], [1.297, 3.713, 8.993], [0.3, 9.631, 1.516], [5.089, 7.958, 6.125], [5.143, 1.865, 8.017], [0.141, 1.852, 7.747], [5.756, 7.715, 2.43], [0.516, 1.909, 2.902], [2.689, 1.975, 7.757], [6.484, 7.86, 10.006], [7.643, 1.501, 8.528], [6.292, 5.887, 5.448], [8.728, 3.583, 9.213], [5.58, 1.871, 1.825], [0.094, 7.367, 0.504], [2.716, 8.242, 5.58], [9.957, 8.328, 3.644], [4.378, 9.849, 2.896], [1.42, 9.958, 6.842], [8.686, 6.057, 6.486], [1.914, 9.941, 3.302], [8.871, 9.827, 7.083], [8.801, 5.229, 1.111]]}}, "structure_relaxed_by_dft": {"cubic_cell_side_angstrom": 10.009, "positions_angstrom": {"B": [[2.642, 0.649, 7.138], [1.013, 0.642, 0.617], [5.345, 8.478, 9.827], [8.865, 5.34, 2.589], [1.924, 1.247, 2.783], [8.786, 7.613, 3.046], [8.189, 4.079, 0.503], [1.476, 7.223, 9.787], [9.452, 8.501, 1.058], [0.755, 9.199, 2.861], [3.584, 0.31, 0.152], [7.618, 0.356, 7.645], [5.135, 6.778, 5.231], [4.452, 1.245, 2.426], [2.845, 3.128, 1.34], [7.019, 2.02, 1.678], [1.205, 2.841, 0.247], [6.429, 2.289, 8.482], [5.61, 3.173, 1.093], [9.647, 4.024, 4.603], [7.741, 9.729, 2.571], [9.996, 2.831, 6.575], [0.056, 1.617, 4.263], [9.466, 6.139, 0.165], [3.923, 2.645, 8.194], [6.071, 4.465, 5.215], [5.568, 9.054, 3.083], [4.13, 3.688, 0.388], [6.282, 8.586, 6.523], [0.487, 3.345, 2.529], [5.096, 0.529, 7.429], [9.381, 4.93, 6.006], [8.911, 6.542, 7.826], [8.728, 8.698, 6.134], [3.224, 7.833, 4.236], [3.865, 8.697, 6.261], [9.922, 4.388, 8.507], [2.557, 1.39, 0.823], [0.121, 0.483, 7.191], [3.178, 9.227, 3.328], [4.932, 6.602, 2.712], [6.75, 7.852, 1.354], [2.501, 4.809, 9.149], [0.029, 8.472, 5.09], [3.072, 5.46, 4.414], [1.465, 8.893, 5.819], [8.978, 2.09, 9.0], [9.619, 1.198, 1.69], [1.446, 2.538, 8.118], [7.491, 6.589, 5.833]], "C": [[6.829, 9.595, 3.766], [7.006, 3.322, 5.749], [0.023, 1.711, 0.182], [8.16, 1.128, 2.193], [4.092, 6.581, 4.055], [3.892, 4.087, 8.888], [3.118, 1.976, 2.328], [4.882, 3.726, 4.49], [2.644, 5.202, 5.894]], "H": [[7.606, 2.967, 4.904], [9.68, 0.547, 4.567], [6.429, 3.449, 8.73], [4.746, 4.686, 8.542], [8.129, 1.651, 3.176], [1.767, 5.825, 6.112], [5.329, 2.875, 3.966], [1.411, 4.759, 1.2], [5.041, 5.638, 1.993], [2.411, 4.976, 3.532], [1.814, 8.241, 9.227], [4.238, 3.259, 5.246], [6.382, 2.463, 6.007], [4.25, 4.192, 3.725], [2.344, 4.171, 6.08], [8.471, 7.582, 8.181], [7.958, 3.835, 8.531], [3.393, 5.488, 6.639], [7.669, 3.535, 6.578], [7.129, 8.749, 4.384], [6.695, 0.491, 4.357]], "N": [[9.565, 4.182, 3.192], [7.093, 3.368, 1.114], [9.947, 4.135, 7.037], [9.592, 5.792, 8.78], [2.139, 6.015, 9.717], [8.406, 6.366, 3.378], [6.33, 9.831, 7.231], [1.39, 3.765, 1.481], [8.123, 8.45, 1.821], [4.322, 9.331, 9.783], [0.047, 2.696, 5.139], [7.474, 8.01, 6.052], [3.871, 9.976, 6.919], [1.312, 3.724, 8.983], [0.277, 9.656, 1.5], [5.07, 7.949, 6.106], [5.133, 1.843, 8.03], [0.122, 1.875, 7.71], [5.71, 7.759, 2.413], [0.526, 1.9, 2.869], [2.678, 1.978, 7.743], [6.445, 7.775, 10.002], [7.639, 1.488, 8.531], [6.27, 5.882, 5.41], [8.733, 3.601, 9.161], [5.597, 1.894, 1.846], [0.097, 7.395, 0.52], [2.698, 8.251, 5.55], [9.93, 8.34, 3.638], [4.403, 9.891, 2.978], [1.399, 9.992, 6.784], [8.658, 6.038, 6.465], [1.923, 9.91, 3.269], [8.847, 9.842, 7.038], [8.822, 5.226, 1.079]]}}, "run_times": ["melt and quenches on learned NEPs in LAMMPS, and an anneal on PET-MAD-S 1.6, 6 runs (111 to 115 atoms): 7,809 to 10,138 s each on 4 vCPUs (AMD EPYC).", "r²SCAN+rVV10 relaxation in VASP, 5 runs (111 to 115 atoms): 459 to 1,167 s each on 16 vCPUs (AMD EPYC, Intel Xeon).", "r²SCAN response to a field in VASP, 4 runs (111 to 115 atoms): 793 to 1,518 s each on 16 vCPUs (AMD EPYC).", "r²SCAN+rVV10 force constants in VASP, 3 runs (111 to 115 atoms): 407 to 998 s each on 16 vCPUs (AMD EPYC).", "r²SCAN+rVV10 elastic constants in VASP, 4 runs (111 to 115 atoms): 673 to 1,652 s each on 16 vCPUs (AMD EPYC, Intel Xeon).", "HSE06 levels in VASP, 4 runs (111 to 115 atoms): 86 to 108 s each on 16 vCPUs (AMD EPYC, Intel Xeon).", "r²SCAN optical spectrum in VASP, 4 runs (111 to 115 atoms): 226 to 441 s each on 16 vCPUs (AMD EPYC).", "r²SCAN+rVV10 force constants in VASP, with no result: 420 s on 16 vCPUs (AMD EPYC).", "r²SCAN+rVV10 elastic constants in VASP, with no result: 457 s on 16 vCPUs (Intel Xeon).", "r²SCAN response to a field in VASP (again, by damped steps, as the Born charges had missed their sum rule) (111 atoms): 1,171 s on 16 vCPUs (AMD EPYC)."]}